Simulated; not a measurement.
{"step": "CH2CHCHO* → CH2CHCO* + H*", "face": "Ru(0001)", "about": "Part of a network of reactions for the thermal atomic layer deposition of Ru on itself. The slab was cut from the crystal at rev-vdW-DF2's lattice (a = 2.711, c = 4.276 Å), and is 6.4 Å thick, with its lowest 50% of atoms held. In rev-vdW-DF2's tests of this slab with Cl, CO and an adatom, a finer k-mesh than the energies' moved an energy of adsorption by up to 0.01 eV (0.5%), a wider cell (where the site was the same) by 0.01 eV (0.6%), and more held layers by 0.07 eV (3.3%), where the percentages are of those energies' mean size.", "method": "Plane-wave PAW DFT in our DFT code. rev-vdW-DF2 made the structures and vibrations, from starts that learned potentials proposed, and r²SCAN+rVV10, optB88-vdW and RPBE are single points on those structures. optB88-vdW is close kin to rev-vdW-DF2, so their agreement shows little, and RPBE has no dispersion, so it binds large fragments too weakly. A star marks what is adsorbed. Each fragment is alone in its cell on a clean face, where a film that grows is crowded and rough. Energies are electronic, with no zero-point energy unless they say so. The slab is Ru64, with its lowest 32 atoms held, in a cell of 1.02 nm² by 22.5 Å, with a dipole correction. Its k-mesh is 2×2 shifted for structures and 3×3 shifted for energies, which are extrapolated from a Gaussian smearing of 0.2 eV. Each energy had a search for lower electronic states. rev-vdW-DF2's also tested for a magnet, and the other methods have spin only where it found one. Wavenumbers are with the slab held still, so by the reduced mass the stretch of a bond to one of its atoms is too low, by up to about half where that atom is much the lighter. Reactants and products are each at their lowest found, and apart, from runs that aren't among those timed here. Free molecules and solids were relaxed in rev-vdW-DF2 too, in cells and meshes of their own, and each method has one cutoff for them and the slab. Atoms count as bonded within 1.22 times the sum of their covalent radii plus 0.1 Å, and hollows of different stacking aren't told apart.", "search": "The learned potential PET-MAD began 18 scans and 40 guesses with the bonds half made, and refined the lowest, which it also tried at 24 other places. Another learned potential climbed from 32 copies of the lowest tops. DFT tried 2 of the lowest paths, and a lower one may exist. Moves between sites and conformers are taken to be faster than the step. One calculator jumped between all these structures, which is the likely cause of any warning on its trajectory's energy.", "known_errors": ["Against 15 barriers of small molecules on Ru, Rh, Ir and NiAl, derived from measurements (three are those of functionals that match molecular beams, one of them RPBE), the mean absolute error was 0.41 eV (46% of the mean size) in rev-vdW-DF2, 0.50 (55%) in r²SCAN+rVV10, 0.35 (39%) in optB88-vdW and 0.16 (18%) in RPBE. On average rev-vdW-DF2 put the 7 from the gas 0.56 eV (77%) too low, the 5 splittings on the surface 0.29 eV (31%) too low and the 3 recombinations 0.28 eV (22%) too high. In rev-vdW-DF2, 29 differences between them of over 0.2 eV (0.87 on average) were 58% off, and 86% had the right sign. So rev-vdW-DF2 missed our pass mark (0.2 eV and 25%, with differences under 50% off and 85% right in sign). RPBE met it. Trends between faces are barely tested. No measured case had a halogen, a precursor or a large ligand, or was on Mo or a silicide.", "A random 162 steps were searched again on PET-MAD alone, about three times as hard and from another seed. In rev-vdW-DF2 its top was over 0.1 eV lower (about 14% of a typical barrier) in 24, and that much higher in 11. Only 10 of the lower ones were converged saddles that lead to the products, and those were at most 0.5 eV lower.", "As a test of the program alone, VASP made r²SCAN+rVV10 single points on the same structures for 1099 steps of smaller fragments without spin. Its barriers differed from our DFT code's by a mean 0.004 eV (0.6% of their mean size), and by at most 0.03."], "outcome": "The top is a saddle that was converged on DFT's forces, with a negative curvature along its mode. DFT relaxations from its two sides gave the structures before and after it. Those could stop at 0.05 eV/Å, so either may be a shelf and no true minimum.", "top_above_the_reactants_eV": {"rev-vdW-DF2": 0.2, "r²SCAN+rVV10": 0.15, "optB88-vdW": 0.3, "RPBE": 0.25, "range": "0.15 eV, 67% of their mean size (0.15 eV without RPBE)"}, "top_above_the_free_molecule_eV": {"rev-vdW-DF2": -2.23, "r²SCAN+rVV10": -2.7, "optB88-vdW": -1.97, "RPBE": -0.8, "range": "1.90 eV, 99% of their mean size (0.73 eV without RPBE)", "signs": "agree"}, "reaction_energy_eV": {"rev-vdW-DF2": -0.35, "r²SCAN+rVV10": -0.42, "optB88-vdW": -0.25, "RPBE": -0.29, "range": "0.17 eV, 52% of their mean size (0.17 eV without RPBE)", "signs": "agree"}, "rates": {"about": "By transition-state theory, at kT/h over the highest in free energy of the top and the two sides, with no tunnelling, diffusion or count of equivalent paths. Where two fragments meet, a constant is per site, and is to be multiplied by both coverages. The adsorbate's atoms vibrate harmonically on a rigid slab, with imaginary modes and those under 50 cm⁻¹ raised to that, which understates the entropy of what is loosely bound.", "°C": [200, 300, 400], "forward": {"rev-vdW-DF2_zero_point_change_to_the_top_eV": -0.14, "rev-vdW-DF2_prefactor_over_the_top_at_300_°C_per_s": "3.5e+12", "log10_rate_constant_per_s": {"rev-vdW-DF2": [11.8, 11.9, 12.1], "r²SCAN+rVV10": [12.3, 12.4, 12.5], "optB88-vdW": [10.7, 11.1, 11.3], "RPBE": [11.2, 11.5, 11.7], "range": [1.6, 1.3, 1.2], "range_without_RPBE": [1.6, 1.3, 1.2]}}, "backward": {"rev-vdW-DF2_zero_point_change_to_the_top_eV": -0.01, "rev-vdW-DF2_prefactor_over_the_top_at_300_°C_per_s": "1.0e+13", "log10_rate_constant_per_s": {"rev-vdW-DF2": [7.1, 8.2, 9.0], "r²SCAN+rVV10": [7.0, 8.1, 8.8], "optB88-vdW": [7.2, 8.3, 9.0], "RPBE": [7.3, 8.3, 9.1], "range": [0.3, 0.2, 0.3], "range_without_RPBE": [0.2, 0.2, 0.2]}}, "from_the_gas": {"about": "Of an ideal gas that is trapped at every collision, and then either leaves or takes this step, on 15 sites a nm².", "collisions_per_site_and_s_at_10_Pa": [11000.0, 9800.0, 9000.0], "log10_chance_per_collision": {"rev-vdW-DF2": [0.0, 0.0, 0.0], "r²SCAN+rVV10": [0.0, 0.0, 0.0], "optB88-vdW": [0.0, 0.0, 0.0], "RPBE": [0.0, 0.0, 0.0], "range": [0.0, 0.0, 0.0], "range_without_RPBE": [0.0, 0.0, 0.0]}}}, "in_rev-vdW-DF2": {"apart": {"CH2CHCHO*": "C to 3 Ru; C to 1 Ru; O to 1 Ru", "CH2CHCO*": "C to 2 Ru; H to 1 Ru; C to 1 Ru; C to 3 Ru; O to 1 Ru", "H*": "H to 3 Ru"}, "along_the_path": {"before": {"eV_against_the_top_on_the_structures_mesh": -0.12, "parting_C6–H7_Å": 1.18, "bonded": "C to 3 Ru (×2); C to 1 Ru; H to 1 Ru; O to 1 Ru"}, "top": {"eV_against_the_top_on_the_structures_mesh": 0.0, "parting_C6–H7_Å": 1.51, "bonded": "C to 2 Ru; H to 1 Ru (×2); C to 1 Ru; C to 3 Ru; O to 1 Ru"}, "after": {"eV_against_the_top_on_the_structures_mesh": -0.58, "parting_C6–H7_Å": 2.94, "bonded": "C to 2 Ru; H to 1 Ru; C to 1 Ru; C to 3 Ru; H to 3 Ru; O to 1 Ru"}}, "at_the_top": {"bonds_to_the_slab_Å": {"C1–Ru(s)": [2.28, 2.31], "H2–Ru(s)": [1.96], "C4–Ru(s)": [2.16], "C6–Ru(s)": [2.14, 2.38, 2.4], "H7–Ru(s)": [1.7], "O8–Ru(s)": [2.1]}, "own_bonds_Å": {"C1–H2": 1.15, "C1–H3": 1.1, "C1–C4": 1.45, "C4–H5": 1.09, "C4–C6": 1.45, "C6–O8": 1.3}, "bader_charge_e": -0.76, "bader_charges_e": {"C1": -0.25, "H2": 0.02, "H3": 0.06, "C4": -0.09, "H5": 0.08, "C6": 0.51, "H7": -0.04, "O8": -1.03}, "work_function_eV": {"clean": 5.3, "with_it": 4.86}, "d_band_centre_of_the_bonded_atoms_when_clean_eV": -1.46, "largest_move_of_a_slab_atom_Å": 0.11, "wavenumbers_cm-1": "698i 120 188 197 309 343 372 461 523 581 633 693 804 933 1074 1086 1120 1234 1322 1353 1733 2383 2936 3064", "structure_Å": "C1 0.00 0.00 1.82; H2 -0.96 -0.63 1.95; H3 0.83 -0.53 2.31; C4 -0.16 1.39 2.20; H5 0.53 1.87 2.89; C6 -1.29 2.15 1.71; H7 -2.57 1.37 1.79; O8 -1.42 3.40 2.05; Ru(s) 0.30 1.45 0.09; Ru(s) -1.10 -0.93 0.02; Ru(s) -1.11 3.85 0.02; Ru(s) -2.49 1.45 0.09"}}, "notes": ["No barrier was sought between the gas and its adsorbed state."], "run_times": ["a search for a fragment's poses with the learned potential PET-MAD (72 atoms): 351 s on 16 vCPUs (AMD EPYC).", "a search for a step's saddles with the learned potential PET-MAD (72 atoms): 930 s on 16 vCPUs (Intel Xeon).", "rev-vdW-DF2 search for a saddle and its ends in our DFT code, with the learned potential PET-MAD choosing the steps (72 atoms): 419 s on 16 vCPUs (AMD EPYC).", "rev-vdW-DF2 relaxation of a slab in our DFT code (64 atoms): 29 s on 16 vCPUs (AMD EPYC).", "rev-vdW-DF2 single point on a slab in our DFT code, with a search for lower electronic states, 3 runs (64 to 72 atoms): 16 to 310 s each on 16 vCPUs (AMD EPYC).", "r²SCAN+rVV10 single point on a slab in our DFT code, with a search for lower electronic states, 2 runs (64 to 72 atoms): 130 to 150 s each on 16 vCPUs (AMD EPYC).", "optB88-vdW single point on a slab in our DFT code, with a search for lower electronic states, 2 runs (64 to 72 atoms): 32 to 53 s each on 16 vCPUs (AMD EPYC).", "RPBE single point on a slab in our DFT code, with a search for lower electronic states, 2 runs (64 to 72 atoms): 24 to 125 s each on 16 vCPUs (AMD EPYC, Intel Xeon).", "searches for saddles and their ends with a learned potential, and not DFT (72 atoms): 23 s on one shared H100.", "rev-vdW-DF2 force constants of an adsorbate by finite differences in our DFT code, 2 runs (72 atoms): 585 to 611 s each on 16 vCPUs (AMD EPYC)."]}